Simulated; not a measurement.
{"formula": "TiNiSi", "space_group": "Pnma", "property": "surface energy and work function", "of": {"face": "(1 0 0)", "terminations": ["Ni, with Si at 0.57 Å beneath it as cut", "Ti, with Ti at 0.27 Å beneath it as cut"]}, "method": {"name": "r²SCAN on a slab", "program": "dft", "known_error": "In our r²SCAN tests, work functions were 0.2 eV too low on average and up to 0.7 (37 faces of 16 crystals), and five elements' mean surface energies within 21% of measurement; compounds' are untested."}, "notes": ["The slab has no spin, so any moment that Ni would take up at the face is left out.", "The surface stress is rough: in our test on one face of a metal, it went from 0.8 to 1.9 N/m with the mesh and the thickness.", "The cut breaks 23.6 Ti–Ni (2.74 to 2.88 Å), 19.7 Ti–Si (2.57 to 2.62 Å), 7.9 Ni–Ni (2.64 Å), 7.9 Ni–Si (2.33 Å) and 7.9 Ti–Ti (3.21 Å) bonds per nm², for the two new faces together.", "The slab's two sides differ, so its energy and stress are their means, and any pair of numbers is in the order of the terminations.", "The slab is bare and stoichiometric. A learned potential (PET-OMat) chose its cut and starting positions, from which r²SCAN relaxed it, with its middle held. A reconstruction may have been missed, and no other thickness was tried."], "caution": "The crystal's structure or ground state is in some doubt; see the notes after the results.", "structure": {"cell": {"a": 6.128, "b": 3.642, "c": 6.967}, "sites": [["Ti", "4c", 0.0218, 0.25, 0.1814], ["Ni", "4c", 0.1401, 0.25, 0.5603], ["Si", "4c", 0.2667, 0.25, 0.8787]], "relaxed_in": "r²SCAN", "starting_structure": "a measured one from the Crystallography Open Database", "slab": {"atoms": 24, "thickness_A": 12.3, "surface_cell": {"a": 3.64, "b": 6.97, "gamma": 90.0}}}, "values": {"mean_surface_energy_J_per_m2": 2.75, "work_function_eV": [4.89, 3.55], "mean_tensile_surface_stress_averaged_over_directions_N_per_m": 1.6, "outer_atoms_move_out_from_slab_middle_A": [{"Ni": -0.33}, {"Ti": -0.23}]}, "ground_state": {"method": "r²SCAN", "program": "dft", "energy_above_hull_meV_per_atom": 0, "magnetic_order": "none"}, "notes_on_the_results": {"notes": ["Another cut of this face gives 2.8 J/m², as the mean of its two sides.", "The remaining notes are on the crystal's structure and ground state.", "Learned potentials relaxed some other structures of this formula and put them higher, and DFT didn't calculate them, so one may still be lower."]}, "run_times": {"this_property": ["The learned potential PET-OMat, first guess at the structure, which DFT may not use (12 atoms): 10 s on 4 vCPUs (Intel Xeon).", "The learned potential PET-OMat, screening and relaxations of candidate slabs, 4 runs (at most 112 atoms): from 36 s (1 face) to 3.5 min (13 faces) on 16 vCPUs, summing to 5.6 min.", "r²SCAN relaxation in a fixed cell, 5 runs (cell with vacuum): from 30 s (24 atoms, 60 k-points, 4 steps) to 2.1 min (48 atoms, 30 k-points, 6 steps) on 16 vCPUs, summing to 5.1 min.", "r²SCAN single point, 8 runs: from 17 s (12 atoms, 1,350 k-points) to 2.2 min (48 atoms, 60 k-points, cell with vacuum) on 16 vCPUs (AMD EPYC), summing to 6.5 min.", "r²SCAN single point (12 atoms, 1,350 k-points): 47 s on 4 vCPUs (Intel Xeon 6975P-C).", "Together these used 4.7 vCPU-hours.", "These runs were for 5 cuts of its faces together."]}}